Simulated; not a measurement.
{"formula": "Y2RhSi2", "space_group": "C2/m", "property": "magnetic moments under pressure", "method": {"name": "r²SCAN, from cells of slightly less and more volume with the shape and atoms relaxed, at 0 K", "program": "dft", "known_error": "In our tests of r²SCAN on three strongly magnetic metals, the net moment's fall with pressure was within 12% of the measured one in two of them, but three times too small in YFe₂, and in 29 crystals whose d ln m/d ln V was 1 or more, another meta-GGA found no magnetic order in half, and typically differed by a factor of two in the rest."}, "notes": ["The remaining notes are on the crystal's structure and ground state.", "r²SCAN can give a metal moments that are too large, or that the real one lacks, and can choose the wrong order."], "values": {"log_moment_slope_with_log_volume": 0.09, "hydrostatic_bulk_modulus_GPa": 109}, "structure": {"cell": {"a": 10.627, "b": 4.199, "c": 10.063, "beta": 119.04}, "sites": [["Y", "4i", 0.0031, 0, 0.1776], ["Y", "4i", 0.1861, 0, 0.6043], ["Rh", "4i", 0.2714, 0, 0.1205], ["Si", "4i", 0.3576, 0, 0.9352], ["Si", "4i", 0.4943, 0, 0.6231]], "relaxed_in": "r²SCAN", "starting_structure": "a calculated one from the Materials Project"}, "ground_state": {"method": "r²SCAN", "program": "dft", "energy_above_hull_meV_per_atom": 0, "magnetic_order": "ferromagnetic"}, "notes_on_the_results": {"notes": ["With 2% less and more volume (steps of 0.02 in ln V), and the shape and atoms relaxed, in the same magnetic order, the pressure changes by +2.29 and −2.09 GPa, which is a bulk modulus of 109 GPa. Each 1% of volume changes a by 0.39%, b by 0.28% and c by 0.33%, and the angles too.", "The integral of the spin density's size, which is 0.14 μB per atom, changes by −0.20% when squeezed and by +0.16% when stretched, so d ln m/d ln V is 0.09. The net moment changes by −0.002 and +0.002 μB per formula unit."]}, "run_times": {"this_property": ["r²SCAN relaxation in a fixed cell, 7 runs (10 atoms, 480 k-points, spin-polarised): from 26 s (4 steps) to 68 s (5 steps) on 16 vCPUs (AMD EPYC), summing to 5.3 min."]}}